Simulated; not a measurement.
{"formula": "LaScHfIr2", "space_group": "I-4m2", "property": "Mössbauer parameters", "of": {"nucleus": "193Ir"}, "method": {"name": "r²SCAN", "program": "dft", "known_error": "These runs use's own PAW data, which differ from the ground state's."}, "notes": ["Spin–orbit coupling is left out, which can move the gradients at and beside Hf and Ir. In our tests it moved some heavy elements' by next to nothing, and Bi's in Bi₂Se₃ by over half."], "structure": {"cell": {"a": 4.393, "c": 11.513}, "sites": [["La", "2a", 0, 0, 0], ["Sc", "2c", 0, 0.5, 0.25], ["Hf", "2d", 0, 0.5, 0.75], ["Ir", "4e", 0, 0, 0.3847]], "relaxed_in": "r²SCAN", "starting_structure": "a calculated one from the Alexandria database"}, "values": {"sites": {"Ir": {"isomer_shift_mm_per_s": 2.58, "quadrupole_splitting_mm_per_s": -4.34, "Vzz_1e21_V_per_m2": -28.1, "asymmetry": 0.09, "Vzz_axis": "along c (towards a neighbouring Ir)"}}}, "ground_state": {"method": "r²SCAN", "program": "dft", "energy_above_hull_meV_per_atom": 46, "magnetic_order": "none"}, "notes_on_the_results": {"notes": ["The parameters are for atoms at rest. Velocities are for the γ ray of 73 keV. The splitting has the sign of eQVzz, for the ground level's tabulated quadrupole moment Q of +751 mb (Stone, IAEA, INDC(NDS)-0833, 2021).", "By Löwdin's projections in the DFT code, Ir's d orbitals hold 8.09 electrons, and dxy + dx²−y² − (dxz + dyz)/2 − dz² is +0.07, with z along the axis of Vzz. These counts move charge from anions to cations, so they compare only between sites with like neighbours, and to about 0.03 electron. A positive imbalance makes Vzz more positive, but uneven p orbitals, which aren't counted, often outweigh it.", "The isomer shift is against Ir metal, from the density at the nucleus by a straight line that is fitted to the measured shifts of 7 sites. So few sites make the known error itself unsure, and five of them are complex ions, which we calculated in salts of our own choice."]}, "run_times": {"this_property": ["r²SCAN single point with electric field gradients (5 atoms, 4,000 k-points): 1.9 min on 4 vCPUs (Intel Xeon).", "r²SCAN single point with electric field gradients on a coarser k-mesh as a check (5 atoms, 1,600 k-points): 36 s on 4 vCPUs (Intel Xeon).", "r²SCAN single point (5 atoms, 864 k-points): 33 s on 4 vCPUs (AMD EPYC).", "Together these used 12 vCPU-minutes."]}}